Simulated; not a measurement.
{"formula": "BaZnOSe", "space_group": "P3m1", "property": "band gap", "method": {"name": "HSE06, without phonons or spin–orbit coupling, but for the values that name the coupling", "program": "dft", "known_error": "In our tests on 150 semiconductors to which it gave 1 to 4 eV, HSE06 missed the measured gap by 0.3 eV on average, and was up to about 1 eV too narrow in ionic ones."}, "notes": ["The change that spin–orbit coupling makes to the gap is from HSE06 made self-consistent with it.", "In our tests on 16 gaps under 4 eV, HSE06 with the coupling was 0.2 eV narrower than measured on average, and it can be 1 eV narrower in an ionic crystal."], "caution": "The crystal's structure or ground state is in some doubt; see the notes after the results.", "structure": {"cell": {"a": 4.149, "c": 6.158}, "sites": [["Ba", "1a", 0, 0, 0], ["Zn", "1b", "1/3", "2/3", 0.442], ["O", "1b", "1/3", "2/3", 0.1351], ["Se", "1c", "2/3", "1/3", 0.5842]], "relaxed_in": "r²SCAN", "starting_structure": "a calculated one from the Alexandria database"}, "values": {"band_gap_eV": 2.95, "gap_type": "direct", "valence_top_at": "Γ", "conduction_bottom_at": "Γ", "least_direct_gap_eV": 2.95, "band_gap_with_spin_orbit_eV": 2.82, "least_direct_gap_with_spin_orbit_eV": 2.82}, "ground_state": {"method": "r²SCAN", "program": "dft", "energy_above_hull_meV_per_atom": 63, "band_gap_eV": 2.43, "magnetic_order": "none"}, "notes_on_the_results": {"notes": ["The remaining notes are on the crystal's structure and ground state.", "Another structure of this formula, one from OQMD in space group P6_3mc, lies 25 meV per atom below the crystal."]}, "run_times": {"this_property": ["HSE06 single point (4 atoms, 144 k-points): 10 s on 16 vCPUs (AMD EPYC).", "r²SCAN+SOC single point with band energies (4 atoms, 100 k-points, with a search for the band edges over many further k-points): 7 s on 16 vCPUs (AMD EPYC).", "HSE06+SOC single point (4 atoms, 144 k-points): 42 s on 16 vCPUs (AMD EPYC).", "Together these used 16 vCPU-minutes."]}}